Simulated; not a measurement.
{"formula": "Zr3NiPt2ZnIn2", "space_group": "Amm2", "property": "plasma frequency and Fermi velocity", "method": {"name": "r²SCAN", "program": "The DFT code and BoltzTraP2 26.3.1", "known_error": "In our tests on 28 metals, its plasma frequencies missed the measured ones by 13% in the median and were mostly too high, most of all in the magnets Fe and FeSn, at 1.7 and 2.6 times the measured."}, "notes": ["BoltzTraP2 interpolated the bands from 552 irreducible k-points. The sums over the Fermi surface are at 300 K, without spin–orbit coupling. The plasma frequency is Drude's, unscreened. All electrons are taken to have one mean free path λ, which isn't calculated. Correlations that make electrons heavier are left out."], "caution": "Some of these results are doubtful; see the notes after them.", "structure": {"cell": {"a": 3.461, "b": 12.76, "c": 7.395}, "sites": [["Zr", "2a", 0, 0, 0], ["Zr", "4d", 0, 0.1909, 0.3789], ["Ni", "2a", 0, 0, 0.5592], ["Pt", "4e", 0.5, 0.1661, 0.0879], ["Zn", "2b", 0.5, 0, 0.3214], ["In", "4e", 0.5, 0.125, 0.7126]], "relaxed_in": "r²SCAN", "starting_structure": "a calculated one from the Open Quantum Materials Database"}, "values": {"plasma_frequency_eV": 3.03, "rms_fermi_velocity_1e5_m_per_s": 4.63, "resistivity_times_mean_free_path_1e-16_ohm_m2": 27.9, "lowest_plasma_frequency_eV": 0.97, "highest_plasma_frequency_eV": 5.03, "resistivity_times_mean_free_path_along_best_axis_1e-16_ohm_m2": 10.8, "resistivity_times_mean_free_path_along_worst_axis_1e-16_ohm_m2": 155}, "ground_state": {"method": "r²SCAN", "program": "dft", "energy_above_hull_meV_per_atom": 0, "magnetic_order": "none"}, "notes_on_the_results": {"notes": ["The plasma frequency is 5.03 eV along a, 1.10 along c and 0.97 along b, with a root mean square of 3.03. On their own k-mesh, these sums have 0.30 states per eV and atom at the Fermi level.", "The resistivity times λ is 10.8 × 10⁻¹⁶ Ω m² along a, 121 along c and 155 along b, with a harmonic mean of 27.9.", "Its free electrons move almost only along one direction. Such a metal often opens a gap by a Peierls distortion, which needs a larger cell or less symmetry than the relaxation allows."]}, "run_times": {"this_property": ["r²SCAN single point with band energies (9 atoms, 252 k-points, bands at 90 k-points): 29 s on 4 vCPUs (AMD EPYC).", "r²SCAN single point with band energies, 4 runs (9 atoms, 252 k-points): from 17 s (bands at 216 k-points) to 31 s (bands at 552 k-points) on 16 vCPUs (AMD EPYC), summing to 91 s.", "BoltzTraP2, band interpolation and Boltzmann transport, 3 runs (9 atoms, 5 bands): from 3 s (90 irreducible k-points) to 5 s (552 irreducible k-points) on 4 vCPUs (AMD EPYC), summing to 12 s.", "Together these used 27 vCPU-minutes."]}}